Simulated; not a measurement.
{"formula": "Ni3Zn2Al", "space_group": "P-3m1", "property": "Bader charges", "method": {"name": "r²SCAN, with Bader's analysis of the density", "program": "our DFT code", "known_error": "In our tests on over 100 crystals, our DFT code's and VASP's mean charges of an element differed by 0.01 e in the median, and by about 0.3 e at most, in perchlorates, where our DFT code's match a calculation with all the electrons."}, "notes": ["Sites are numbered by element in the order of the structure's list, and are given only where an element's atoms differ by 0.05 e or more.", "A Bader charge is not an oxidation state: in a salt it's usually smaller, and in an alloy it also counts how the atoms share the space.", "Our own script averages the atoms' charges, and gives any maximum of the density on a bond between two like atoms of a non-metal or metalloid to those atoms.", "Electrons between the atoms, as in an electride, count as an atom's unless the density has a maximum there."], "caution": "The crystal's structure or ground state is in some doubt; see the notes after the results.", "structure": {"cell": {"a": 4.035, "c": 4.947}, "sites": [["Ni", "1a", 0, 0, 0], ["Ni", "2d", "1/3", "2/3", 0.3385], ["Zn", "2d", "1/3", "2/3", 0.8371], ["Al", "1b", 0, 0, 0.5]], "relaxed_in": "r²SCAN", "starting_structure": "a calculated one from the Alexandria database"}, "values": {"mean_charges_e": {"Ni": -0.74, "Zn": 0.21, "Al": 1.81}, "charges_of_unlike_sites_e": {"Ni1": -0.61, "Ni2": -0.81}, "mean_basin_volumes_Å3": {"Ni": 13.8, "Zn": 11.2, "Al": 6.1}}, "ground_state": {"method": "r²SCAN", "program": "our DFT code", "energy_above_hull_meV_per_atom": 11, "magnetic_order": "none"}, "notes_on_the_results": {"notes": ["The remaining notes are on the crystal's structure and ground state.", "Another structure of this formula, one from Alexandria in space group P4/mmm, lies 8 meV per atom below the crystal."]}, "run_times": {"this_property": ["Our DFT code, r²SCAN single point with Bader charges (6 atoms, 1,152 k-points): 19 s on 4 vCPUs (AMD EPYC)."]}}